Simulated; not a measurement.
{"formula": "Ba5Nb4O15", "space_group": "P-3m1", "property": "surface energy and band edges", "of": {"face": "(0 1 -1 1)", "terminations": ["BaO, with Ba at 0.58 Å beneath it as cut", "Ba, with O at 0.10 Å beneath it as cut"]}, "method": {"name": "r²SCAN on a slab, with HSE06 for the band edges that are marked so", "program": "dft", "known_error": "In our tests on ten faces, ionisation energies were on average 0.4 eV off in HSE06 and 0.8 in r²SCAN, and up to 1.1 and 1.7 too low (MgO), and seven faces' affinities 0.3 and 0.4 eV off on average, and up to 0.9 and 1.2; the surface energy is untested."}, "notes": ["The band edges are the crystal's own, and leave out the face's states in the gap, which either side may hold.", "The cut breaks 26.8 Ba–O (2.72 to 2.98 Å) and 4.0 Nb–O (2.09 to 2.26 Å) bonds per nm², for the two new faces together.", "The slab's two sides differ, so its energy and stress are their means, and any pair of numbers is in the order of the terminations.", "The slab is bare and stoichiometric. A learned potential (PET-OMat) chose its cut and starting positions, from which r²SCAN relaxed it, with its middle held. A reconstruction may have been missed.", "The remaining notes are on the crystal's structure and ground state.", "In a wide-gap oxide of Ti, V, Nb, Ta, Mo or W, the gap in r²SCAN is typically 0 to 15% below the measured edge of absorption, by our tests."], "structure": {"cell": {"a": 5.811, "c": 11.821}, "sites": [["Ba", "1a", 0, 0, 0], ["Ba", "2d", "1/3", "2/3", 0.2083], ["Ba", "2d", "1/3", "2/3", 0.5708], ["Nb", "2c", 0, 0, 0.317], ["Nb", "2d", "1/3", "2/3", 0.8948], ["O", "3e", 0.5, 0, 0], ["O", "6i", 0.1634, 0.8366, 0.3871], ["O", "6i", 0.1696, 0.8304, 0.8082]], "relaxed_in": "r²SCAN", "starting_structure": "a measured one from the Crystallography Open Database", "slab": {"atoms": 120, "thickness_A": 23.2, "surface_cell": {"a": 5.81, "b": 13.17, "gamma": 102.7}}}, "values": {"mean_surface_energy_J_per_m2": 0.94, "ionisation_energy_eV": [4.34, 4.89], "electron_affinity_eV": [1.13, 1.68], "ionisation_energy_hse06_eV": [5.02, 5.57], "electron_affinity_hse06_eV": [0.88, 1.42], "filled_surface_states_above_valence_top_eV": 0.34, "mean_tensile_surface_stress_averaged_over_directions_N_per_m": 1.1, "outer_atoms_move_out_from_slab_middle_A": [{"Ba": -0.19, "O": -0.19}, {"Ba": -0.14}]}, "ground_state": {"method": "r²SCAN", "program": "dft", "energy_above_hull_meV_per_atom": 0, "magnetic_order": "none"}, "notes_on_the_results": {"notes": ["Another cut of this face gives 1.0 J/m², as the mean of its two sides."]}, "run_times": {"this_property": ["The learned potential PET-OMat, first guess at the structure, which DFT may not use (24 atoms): 10 s on 4 vCPUs (AMD EPYC).", "The learned potential PET-OMat, screening and relaxations of candidate slabs, 3 runs (at most 128 atoms): from 2.2 min (1 face) to 5.8 min (13 faces) on 16 vCPUs, summing to 11 min.", "r²SCAN relaxation in a fixed cell (24 atoms, 9 k-points, cell with vacuum, 5 steps): 31 s on 4 vCPUs (AMD EPYC).", "r²SCAN relaxation in a fixed cell, 7 runs (cell with vacuum): from 22 s (48 atoms, 9 k-points, 4 steps) to 28 min (120 atoms, 9 k-points, 8 steps) on 16 vCPUs, summing to 91 min.", "r²SCAN single point, 6 runs: from 6 s (24 atoms, 9 k-points, cell with vacuum) to 35 s (48 atoms, 16 k-points, cell with vacuum) on 4 vCPUs (AMD EPYC), summing to 95 s.", "r²SCAN single point, 11 runs (cell with vacuum): from 24 s (72 atoms, 3 k-points) to 4.2 min (120 atoms, 8 k-points) on 16 vCPUs, summing to 24 min.", "r²SCAN single point with band energies, 4 runs (cell with vacuum): from 17 s (48 atoms, 16 k-points, bands at 12 k-points) to 14 min (120 atoms, 8 k-points, bands at 18 k-points) on 16 vCPUs (AMD EPYC), summing to 35 min.", "r²SCAN single point with band energies (24 atoms, 36 k-points, bands at 1 k-point): 10 s on 4 vCPUs (AMD EPYC).", "HSE06 single point with band energies (24 atoms, 36 k-points, bands at 1 k-point): 74 s on 16 vCPUs (AMD EPYC).", "HSE06 single point, 4 runs (cell with vacuum): from 50 s (24 atoms, 9 k-points) to 65 min (72 atoms, 6 k-points) on 16 vCPUs, summing to 1.9 h.", "Together these used 74 vCPU-hours.", "These runs were for 4 cuts of its faces together."]}}